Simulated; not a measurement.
{"formula": "K2ZnCr4O14·2H2O", "space_group": "P-1", "property": "Seebeck coefficient against doping and temperature", "of": {"carriers": "electrons"}, "method": {"name": "Boltzmann equation at a constant relaxation time, on HSE06's bands with spin–orbit coupling, as our own script fitted them to its levels and r²SCAN's", "program": "The DFT code and BoltzTraP2 26.3.1", "known_error": "In our only tests with gaps over 1 eV in r²SCAN, on three oxides and TiCoSb, whose gaps reach 2.2 eV, it fell short of all 14 measured coefficients, typically by a third."}, "notes": ["BoltzTraP2 interpolated the bands from 69 k-points that symmetry leaves distinct, and misses further points near the edges by about 3 meV.", "Each mass is that of one parabolic band with as many electrons and the same conductivity or Seebeck coefficient.", "The values without an axis are for grains of all orientations side by side. In so low a symmetry the axes are the conductivity's principal ones, which are found anew at each doping and temperature.", "While one sign of carrier conducts, the coefficient depends on how the relaxation time changes with energy, and not on its length. The second set of values has scattering in proportion to the density of states, which in doped crystals missed measurements by more, nearly always falling short, and sometimes had the wrong sign.", "Doping only moves the Fermi level in the static crystal's bands, which is crude at 10²¹ per cm³. Phonon drag and polarons are left out, and whether the crystal can be so doped or so heated isn't calculated.", "The remaining notes are on the crystal's structure and ground state.", "In a chromate or an alkali metal's vanadate, the gap in r²SCAN can be too wide, as four were by 15 to 23% in our tests."], "caution": "Some of these results are doubtful; see the notes after them.", "values": {"net_doping_per_cm3": [1e+18, 1e+19, 1e+20, 1e+21], "seebeck_coefficient_microvolt_per_K": {"300 K": [-698, -499, -301, -108], "600 K": [-776, -578, -379, -184], "900 K": [-821, -623, -424, -227]}, "seebeck_coefficient_with_scattering_by_density_of_states_microvolt_per_K": {"300 K": [-663, -464, -266, -66], "600 K": [-739, -541, -342, -143], "900 K": [-786, -588, -390, -191]}, "seebeck_coefficient_by_axis_microvolt_per_K": {"best conducting": {"300 K": [-700, -502, -305, -113], "600 K": [-777, -579, -380, -184], "900 K": [-818, -620, -421, -223]}, "second": {"300 K": [-690, -492, -292, -93], "600 K": [-764, -566, -368, -171], "900 K": [-812, -614, -416, -219]}, "third": {"300 K": [-783, -584, -388, -201], "600 K": [-854, -656, -458, -260], "900 K": [-885, -687, -488, -290]}}, "conductivity_over_relaxation_time_1e18_per_ohm_m_s": {"300 K": [0.003, 0.03, 0.29, 2.1], "600 K": [0.0012, 0.012, 0.12, 1.0], "900 K": [0.00069, 0.0069, 0.068, 0.62]}, "conductivity_over_relaxation_time_by_axis_1e18_per_ohm_m_s": {"best conducting": {"300 K": [0.0044, 0.044, 0.43, 3.2], "600 K": [0.0018, 0.018, 0.18, 1.5], "900 K": [0.001, 0.01, 0.1, 0.93]}, "second": {"300 K": [0.0043, 0.043, 0.42, 2.9], "600 K": [0.0016, 0.016, 0.16, 1.3], "900 K": [0.00087, 0.0087, 0.086, 0.76]}, "third": {"300 K": [0.00026, 0.0026, 0.026, 0.26], "600 K": [0.0002, 0.002, 0.02, 0.2], "900 K": [0.00016, 0.0016, 0.016, 0.16]}}, "fermi_level_above_the_conduction_band_bottom_eV": {"300 K": [-0.17, -0.1, -0.04, 0.03], "600 K": [-0.4, -0.28, -0.16, -0.03], "900 K": [-0.65, -0.47, -0.29, -0.1]}, "conductivity_mass_in_electron_masses": {"300 K": [9.4, 9.4, 9.7, 13], "600 K": [23, 23, 24, 28], "900 K": [41, 41, 41, 46]}, "seebeck_mass_in_electron_masses": {"300 K": [4.9, 4.9, 4.8, 3.9], "600 K": [4.5, 4.5, 4.4, 4.2], "900 K": [4.2, 4.2, 4.2, 4.0]}, "highest_power_factor_over_relaxation_time_1e10_W_per_m_K2_s": {"300 K": 3.5, "600 K": 3.4, "900 K": 3.2}, "doping_at_that_power_factor_per_cm3": {"300 K": 4e+20, "600 K": 9e+20, "900 K": 1e+21}, "seebeck_coefficient_at_that_power_factor_microvolt_per_K": {"300 K": -193, "600 K": -196, "900 K": -227}, "gap_of_these_bands_eV": 4.12}, "structure": {"cell": {"a": 6.731, "b": 7.709, "c": 7.868, "alpha": 88.41, "beta": 80.95, "gamma": 64.11}, "sites": [["K", "2i", 0.2953, 0.2568, 0.3266], ["Zn", "1a", 0, 0, 0], ["Cr", "2i", 0.2552, 0.7972, 0.3388], ["Cr", "2i", 0.2776, 0.4964, 0.8408], ["O", "2i", 0.0291, 0.788, 0.4264], ["O", "2i", 0.151, 0.478, 0.6924], ["O", "2i", 0.166, 0.7132, 0.9259], ["O", "2i", 0.2045, 0.9516, 0.1863], ["O", "2i", 0.2426, 0.0475, 0.8323], ["O", "2i", 0.2815, 0.3407, 0.9831], ["O", "2i", 0.37, 0.8565, 0.4748], ["O", "2i", 0.4418, 0.5628, 0.2516], ["H", "2i", 0.1813, 0.0995, 0.7276], ["H", "2i", 0.2595, 0.1525, 0.8872]], "relaxed_in": "r²SCAN", "starting_structure": "a measured one from the Crystallography Open Database"}, "ground_state": {"method": "r²SCAN", "program": "dft", "energy_above_hull_meV_per_atom": 0, "magnetic_order": "none"}, "notes_on_the_results": {"notes": ["The electrons are so heavy that they may hop rather than move in bands, which the calculation assumes.", "The bands are r²SCAN's, corrected by a fit to HSE06's own levels at 49 k-points. Near the edges the fit misses a point that is left out of it by about 12 meV, on average.", "The bands have a gap of 4.12 eV, against a gap of 2.89 eV in r²SCAN with spin–orbit coupling.", "Within 0.3 eV of their bottom, the conduction bands have minima at the zone-boundary point k = (0, 0, 0.5) (one valley), at a point near k = (0.23, 0.25, 0.37) (2 valleys, 0.10 eV higher), at the zone-boundary point k = (0, 0.5, −0.5) (one valley, 0.14 eV higher), at the zone-boundary point k = (0, 0, 0.5) (one valley, 0.20 eV higher) and further off at other points. Here k is in the reciprocal axes of the conventional cell. Near the valence band's top the fit misses one of HSE06's own levels by 60 meV. Valleys with a barrier of under 15 meV between them count as one.", "The highest power factor is sought among the dopings of 10¹⁷ to 10²¹ per cm³ that give the coefficient the carriers' own sign, and leave the Fermi level within 0.5 eV of the gap. At 900 K it is still rising at one of those limits."]}, "run_times": {"this_property": ["r²SCAN+SOC single point with band energies, 4 runs (27 atoms, 36 k-points): from 13 s (bands at 7 k-points) to 44 s (bands at 62 k-points) on 16 vCPUs (AMD EPYC), summing to 2.0 min.", "Gaussian-process model of a hybrid's correction to the bands, 4 runs: 1 to 2 s each on 4 vCPUs, summing to 6 s.", "HSE06+SOC single point with band energies, 4 runs (27 atoms, 12 k-points, light settings): from 2.0 min to 3.1 min (both of those: bands at 9 k-points) on 32 vCPUs (Intel Xeon), summing to 9.8 min.", "BoltzTraP2, band interpolation and Boltzmann transport (27 atoms, 21 bands, 69 irreducible k-points): 5 s on 4 vCPUs (Intel Xeon).", "BoltzTraP2, band interpolation and search for valleys (27 atoms, 21 bands, 69 irreducible k-points): 2 s on 4 vCPUs (Intel Xeon).", "Together these used 5.8 vCPU-hours."]}}